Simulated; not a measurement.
{"formula": "ZrS2", "space_group": "P-3m1", "property": "refractive index and optical absorption", "method": {"name": "r²SCAN+rVV10 by independent particles, moved to HSE06's gap, without excitons, local fields, phonons or spin–orbit coupling", "program": "dft", "known_error": "In our tests on 54 crystals with direct gaps over 1.2 eV, it missed the refractive index measured below the gap by 3% on average, while Abbe numbers were about a quarter too high, and absorption near the edge was often only half the measured."}, "notes": ["Local fields would lower the index and the absorption most for light polarised perpendicular to its layers. In our tests on four layered semiconductors, that index less the one within the layers was 0.2 to 0.6 too high, so a large birefringence may be half the real one, and a small one many times too small or of the wrong sign.", "The onsets share the error of HSE06's gap. In our tests on 150 semiconductors to which it gave 1 to 4 eV, HSE06 missed the measured gap by 0.3 eV on average, and was up to about 1 eV too narrow in ionic ones.", "The remaining notes are on the crystal's structure and ground state.", "The gap in r²SCAN+rVV10 is typically 20 to 30% too narrow, by our tests."], "caution": "Some of these results are doubtful; see the notes after them.", "structure": {"cell": {"a": 3.674, "c": 5.86}, "sites": [["Zr", "1a", 0, 0, 0], ["S", "2d", "1/3", "2/3", 0.2462]], "relaxed_in": "r²SCAN+rVV10", "starting_structure": "a calculated one from the Materials Project"}, "values": {"refractive_index_at_long_wavelengths": 2.84, "electronic_permittivity": 8.09, "refractive_index_at_589_nm": 3.3, "refractive_index_at_589_nm_by_polarisation": {"across c": 3.47, "along c": 2.93}, "birefringence_at_long_wavelengths": 0.388, "birefringence_at_589_nm": 0.537, "abbe_number": null, "onset_of_direct_absorption_at_1_per_μm_eV": 2.5, "onset_above_band_gap_eV": 0.83, "onset_of_direct_absorption_at_10_per_μm_eV": 2.59, "direct_absorption_at_589_nm_per_μm": 0, "efficiency_of_an_ideal_solar_cell_0.5_μm_thick_by_direct_absorption_percent": 7.9}, "measured": ["Measured: electronic permittivity 9.23 (in the basal plane, infrared reflectivity).", "Measured: electronic permittivity 9.23 (CdI2 type, in the basal plane, 298 K, infrared reflectance).", "Measured: refractive index 1.74 (at 589 nm, least principal value).", "Measured: refractive index 3.14 (in the basal plane).", "Measured: refractive index 1.74 (along c).", "Measured: refractive index 3.14 (at 589 nm, middle principal value)."], "ground_state": {"method": "r²SCAN+rVV10", "program": "dft", "energy_above_hull_meV_per_atom": 0, "magnetic_order": "none"}, "notes_on_the_results": {"notes": ["Every transition is moved up by 0.59 eV, which makes the least direct gap 2.39 eV, as in HSE06. The band gap in HSE06 is 1.67 eV, and without phonons nothing is absorbed between the two.", "The transition across r²SCAN+rVV10's least direct gap, at Γ, is weak: its Kane energy 2|p|²/m is 0.15 eV, as a mean over polarisations (0.22 across c and 0.00 along c). That is summed over the 2 transitions within about 0.03 eV of the lowest. The first transition at that point whose mean Kane energy is 1 eV or more lies 0.19 eV higher.", "The polarisations' onsets lie close together: their spread, from where one reaches 1 per μm to where all do, is 0.02 eV.", "Up to 9 eV, the mean ε₂, smoothed, has peaks of 15 at 3.3 eV and 11 at 6.4 eV.", "The mean index rises by 0.9596 from 656 to 486 nm, for an Abbe number of 2.4, which doesn't count, since the crystal absorbs at or near those wavelengths.", "Sunlight (AM1.5G) offers 23.4 mA/cm² above the band gap of 1.67 eV, of which a film 500 nm thick on a mirror, with no reflection at its front, absorbs 6.4. With only the radiative loss of a perfect absorber with that gap, a film's efficiency would be 7.9%. That counts only direct absorption. With so indirect a gap a real film also absorbs with a phonon's help, as silicon does, and could be far more efficient."]}, "run_times": {"this_property": ["HSE06 single point with band energies (3 atoms, 288 k-points, bands at 3 k-points): 39 s on 16 vCPUs (AMD EPYC).", "r²SCAN+rVV10 single point with independent-particle optics, 2 runs (3 atoms, 288 k-points): 9 s (1 k-point for the optics, 11 empty bands) and 27 s (19 empty bands) on 4 vCPUs (Intel Xeon).", "Together these used 13 vCPU-minutes."]}}